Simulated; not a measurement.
{"formula": "Ba3(VO)2(PO4)4", "space_group": "P-1", "property": "doping limits", "method": {"name": "r²SCAN supercells of the charged native defects, at one k-point, corrected for their size, and set against HSE06's band edges", "program": "VASP 6.6.1, with our DFT code for the band edges and the permittivity, and pydefect 0.10.1 for the correction", "known_error": "Where two crystals' limits differed by 0.75 eV or more, the one with the lower value had reached the higher measured carrier density in 26 of 26 p-type pairs, mostly against three oxides, and 36 of 47 n-type ones, and in wide gaps the limits can be too hopeful by 0.7 eV or more."}, "notes": ["A limit is the Fermi level at which the first of these native defects costs nothing, and says nothing of whether a dopant dissolves or is shallow.", "Aligned by the mean electrostatic potential, HSE06's valence-band top lies 0.78 eV below r²SCAN's, and its conduction-band bottom 0.48 eV above r²SCAN's, whose gap is 1.95 eV with the supercell's settings. HSE06 can make a gap this wide too narrow, and both limits too hopeful. In our tests the limits were up to 0.7 eV too hopeful in main-group oxides and nitrides, and the gaps fell shortest in salts, while those of titanates and a tantalate were about right. The chemical potentials are bounded by the crystal's competing phases, calculated in our DFT code with r²SCAN at 0 K, and by O₂ at 1000 K and 1 bar, with free energies from CODATA and the NIST-JANAF tables. Any lower form of its own formula is ignored.", "The remaining notes are on the crystal's structure and ground state.", "The gap in r²SCAN is typically 20 to 30% too narrow, by our tests."], "caution": "Some of these results are doubtful; see the notes after them.", "values": {"host_band_gap_eV": 3.22, "p_type_limit_above_valence_band_eV": null, "n_type_limit_below_conduction_band_eV": 0.04, "growth_for_these_limits": "the one that needs the least gas", "are_only_lower_bounds": true}, "structure": {"cell": {"a": 4.747, "b": 8.826, "c": 9.494, "alpha": 89.07, "beta": 77.82, "gamma": 79.05}, "sites": [["Ba", "1a", 0, 0, 0], ["Ba", "2i", 0.421, 0.7863, 0.412], ["V", "2i", 0.2522, 0.5998, 0.7682], ["P", "2i", 0.1906, 0.6288, 0.1348], ["P", "2i", 0.2879, 0.1492, 0.2873], ["O", "2i", -0.0031, 0.7548, 0.2378], ["O", "2i", 0.0055, 0.2041, 0.2263], ["O", "2i", 0.0543, 0.4826, 0.1317], ["O", "2i", 0.2042, 0.1006, 0.4431], ["O", "2i", 0.2399, 0.5433, 0.6098], ["O", "2i", 0.2689, 0.6865, 0.9831], ["O", "2i", 0.4417, 0.2886, 0.2932], ["O", "2i", 0.4748, 0.575, 0.1959], ["O", "2i", 0.4717, 0.0162, 0.1895]], "relaxed_in": "r²SCAN", "starting_structure": "a guess, made by putting other elements into another crystal's structure, and relaxing or resizing it with learned potentials"}, "ground_state": {"method": "r²SCAN", "program": "our DFT code", "energy_above_hull_meV_per_atom": 0, "magnetic_order": "none"}, "notes_on_the_results": {"notes": ["The limits are from vacancies of Ba, V, P and O; the vacancy of a whole PO₄ ion; interstitial Ba, V, P and O; the antisites O on Ba, O on V, O on P, Ba on O, V on O, V on Ba and P on O. Of the sites of O, only three were calculated. Net charges are in brackets, with any spin. With its electrons paired, each is taken at its usual charges, or, if it has none, at growing charges of both signs, up to one that is too great for it, and beyond 4 only as far as its ions' full charges lead. Unpaired electrons are tried where one of those states has a level for them. A listed state needn't be the defect's stable one anywhere in the gap, and at a high charge may include carriers that the host traps beside it. No molecular ion was calculated as an interstitial. The supercell has 81 atoms, and its images lie 10.8 Å apart. There, at one mean-value k-point, away from Γ, VASP relaxed 188 defect structures with PBEsol, and then, with r²SCAN, each defect's best at each charge that it held. A relaxation stops, often at its first step in the second functional, once it is predicted to gain under 4 meV more in the first or 8 meV in the second, and that gain is counted. One that runs out of steps may have up to 50 meV left. The size correction (after Kumagai and Oba) uses a static permittivity of 8.5 to 15.4 by axis.", "p-type limit: not settled, since a calculation gave no energy for V on Ba (3+), which might pin first. The structures that did settle put it at 1.39 eV or more, counted from the valence-band top into the gap. With the Fermi level at that value, the O vacancy (2+) costs nothing. This is with chemical potentials, counted from the elements at 0 K, of −7.28 eV for Ba, −6.36 eV for V, −5.85 eV for P and −0.99 eV for O, in equilibrium with solid Ba₂P₂O₇ from the Materials Project, solid BaVO₂(PO₄) from the Materials Project and solid BaV(PO₄)₂ from OQMD. By these energies the crystal can't form from O₂ at 1000 K and 1 bar (−1.10 eV for O), so the growth that needs the least of that gas is taken, whether or not it is the best. For p-type doping it is usually the worst. The limit depends on how stable solid BaV(PO₄)₂ really is, for which only a predicted structure was used.", "In that growth, with the Fermi level at the valence-band top, the formation energies, in the order in which the donors would pin it, are −2.78 eV for the O vacancy (2+), −3.58 eV for the PO₄ vacancy (3+), −4.76 eV for interstitial V (4+, spin 1/2), −5.62 eV for interstitial V (5+), −1.08 eV for the O vacancy (+, spin 1/2), −3.94 eV for interstitial P (4+, spin 1/2), −4.75 eV for interstitial P (5+), −3.50 eV for Ba on O (4+), −5.03 eV for V on O (6+, spin 1/2), −4.82 eV for V on O (7+), −3.41 eV for V on O (5+, spin 1), −1.17 eV for interstitial Ba (2+), −1.21 eV for P on O (5+), −0.51 eV for V on O (4+, spin 1/2), 0.75 eV for V on O (3+, spin 1), 0.87 eV for Ba on O (3+, spin 1/2), 2.59 eV for P on O (3+), 2.46 eV for Ba on O (2+), 5.27 eV for O on P (3+), 4.54 eV for P on O (2+, spin 1/2), 5.58 eV for O on P (2+, spin 1/2), 7.38 eV for O on V (2+, spin 1/2), 5.82 eV for O on Ba (+, spin 1/2), 6.34 eV for O on P (+), 7.06 eV for P on O (+) and 8.37 eV for O on V (+). Where a defect costs more at a greater charge, by these energies it never takes that charge with the Fermi level in the gap. For P on O (4+) there is only a rough estimate from PBEsol, by which it would pin the Fermi level later. Around the O vacancy (2+), its nearest P (at first 1.52 Å away) moves about 0.85 Å outwards.", "n-type limit: 0.04 eV, counted from the conduction-band bottom into the gap. With the Fermi level there, the Ba vacancy (2−) costs nothing. By HSE06's edges that is too near the edge to tell whether n-type doping is hindered. This is in the same growth. The limit depends on how stable solid BaV(PO₄)₂ really is, for which only a predicted structure was used.", "In that growth, with the Fermi level at the conduction-band bottom, the formation energies, in the order in which the acceptors would pin it, are −0.08 eV for the Ba vacancy (2−), 0.89 eV for interstitial O (2−), 5.61 eV for the P vacancy (5−), 4.58 eV for the P vacancy (4−, spin 1/2), 5.91 eV for the V vacancy (5−), 5.00 eV for the V vacancy (4−, spin 1/2), 4.08 eV for the P vacancy (3−), 3.12 eV for O on Ba (2−), 4.70 eV for O on V (3−, spin 1), 5.14 eV for O on P (3−), 3.46 eV for the P vacancy (2−, spin 1/2), 2.16 eV for interstitial O (−, spin 1/2), 4.83 eV for O on P (2−, spin 1/2), 5.64 eV for O on V (2−, spin 1/2), 3.60 eV for O on Ba (−, spin 1/2), 4.53 eV for the P vacancy (−), 6.27 eV for O on P (−, spin 1), 7.23 eV for O on V (−, spin 1) and 10.93 eV for P on O (−). Where a defect costs more at a greater charge, by these energies it never takes that charge with the Fermi level in the gap. For O on Ba (4−) there is only a rough estimate from PBEsol, by which it would pin the Fermi level later. Around the Ba vacancy (2−), its 10 nearest O (at first 2.73 to 3.04 Å away) move by up to 0.4 Å outwards and 0.2 Å inwards.", "O on Ba (2+), O on V (3+), P on O (7+), P on O (6+) and the Ba vacancy (−) are left out, since each doesn't hold that charge here, and takes electrons from the valence band or from distant atoms. Interstitial Ba (+), V on O (+), O on Ba (3−), O on V (5−), O on V (7−), O on V (4−), O on V (6−), O on P (5−), O on P (4−), Ba on O (2−), Ba on O (−), V on O (−), P on O (3−) and P on O (2−) are left out, since each doesn't hold that charge here, and gives electrons to the conduction band or to distant atoms. Whether a defect holds a charge was tested only in PBEsol or r²SCAN, so a state that is left out might be held with the Fermi level between r²SCAN's band edge and HSE06's. The n-type limit lies beyond r²SCAN's own band edge, so such a state could pin the Fermi level sooner. V on P wasn't calculated, being neutral at the ions' usual charges. But such an added ion may take another charge, so a limit may be too hopeful. One of the runs for each of V on O (+), O on Ba (4−), O on V (3−, spin 1), O on V (5−), O on V (7−) and O on P (5−) gave no usable energy, so a cheaper form may have been missed. A hole or an electron in a wide orbital that is made of a band's own states is taken to move with that band's edge from r²SCAN to HSE06. The formation energies above include that change, which is 0.78 eV for O on Ba (+, spin 1/2).", "A self-trapped electron in the perfect crystal, which isn't counted here, costs nothing with the Fermi level 0.70 eV below the conduction-band bottom, so by this method it pins the Fermi level there first."]}, "run_times": {"this_property": ["Our DFT code, r²SCAN single point (27 atoms, 36 k-points): 8 s on 16 vCPUs (Intel Xeon).", "Our DFT code, HSE06 single point with band energies (27 atoms, 36 k-points, bands at 3 k-points): 7.8 min on 32 vCPUs (Intel Xeon).", "Our DFT code, r²SCAN single point with band energies (27 atoms, 63 k-points, bands at 4 k-points): 11 s on 16 vCPUs (Intel Xeon).", "Our DFT code, r²SCAN DFPT Γ-point phonons, permittivity and Born charges with their ground state (27 atoms, 48 k-points, further k-points of its own for the field's response): 2.3 min on 16 vCPUs (Intel Xeon).", "pydefect, finite-size charge corrections, 232 runs: 1 to 4 s each on 4 vCPUs, summing to 8.9 min.", "Its runs, timed or not, include those on the perfect crystal, and any on an element, but not those behind its hull of competing phases."]}}